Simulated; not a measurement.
{"formula": "K2Mg3Cl8", "space_group": "C2/m", "property": "electric field gradients and quadrupole couplings", "method": {"name": "r²SCAN+rVV10", "program": "dft", "known_error": "In our tests on 74 crystals, 83 quadrupole couplings of various elements lay typically 10% from the measured ones, and within 25% four times in five, though small ones can be far off."}, "notes": ["The gradients are for atoms at rest. Vzz is the tensor's principal value of largest size. A coupling is the size of eQVzz/h, for the isotope's tabulated quadrupole moment Q (Stone, IAEA, INDC(NDS)-0833, 2021). A site's number counts its element's sites in the structure's order.", "The remaining notes are on the crystal's structure and ground state.", "The gap of a halide in r²SCAN+rVV10 is typically 25 to 35% too narrow, by our tests."], "values": {"sites": {"K": {"Vzz_1e21_V_per_m2": -1.91, "asymmetry": 0.21, "isotope": "39K", "quadrupole_coupling_size_MHz": 2.79, "highest_NQR_line_MHz": 1.4}, "Mg1": {"Vzz_1e21_V_per_m2": 0.76, "asymmetry": 0.24, "isotope": "25Mg", "quadrupole_coupling_size_MHz": 3.66, "highest_NQR_line_MHz": 1.09}, "Mg2": {"Vzz_1e21_V_per_m2": -0.38, "asymmetry": 0.78, "isotope": "25Mg", "quadrupole_coupling_size_MHz": 1.81, "highest_NQR_line_MHz": 0.495}, "Cl1": {"Vzz_1e21_V_per_m2": -1.82, "asymmetry": 0.07, "Vzz_axis": "at 62° to its shortest bond (to Mg)", "isotope": "35Cl", "quadrupole_coupling_size_MHz": 3.6, "highest_NQR_line_MHz": 1.8}, "Cl2": {"Vzz_1e21_V_per_m2": -6.26, "asymmetry": 0.36, "Vzz_axis": "at 89° to its shortest bond (to Mg)", "isotope": "35Cl", "quadrupole_coupling_size_MHz": 12.4, "highest_NQR_line_MHz": 6.32}, "Cl3": {"Vzz_1e21_V_per_m2": -5.5, "asymmetry": 0.32, "Vzz_axis": "at 84° to its shortest bond (to Mg)", "isotope": "35Cl", "quadrupole_coupling_size_MHz": 10.9, "highest_NQR_line_MHz": 5.53}}}, "structure": {"cell": {"a": 14.832, "b": 7.453, "c": 6.423, "beta": 107.76}, "sites": [["K", "4i", 0.2633, 0, 0.8323], ["Mg", "2a", 0, 0, 0], ["Mg", "4h", 0, 0.2611, 0.5], ["Cl", "4i", 0.0972, 0, 0.3998], ["Cl", "4i", 0.3939, 0, 0.5506], ["Cl", "8j", 0.0963, 0.2321, 0.8908]], "relaxed_in": "r²SCAN+rVV10", "starting_structure": "a calculated one from the Open Quantum Materials Database"}, "ground_state": {"method": "r²SCAN+rVV10", "program": "dft", "energy_above_hull_meV_per_atom": 23, "magnetic_order": "none"}, "notes_on_the_results": {"notes": ["By Löwdin's projections, Cl1's p orbital along the axis of Vzz holds 1.93 electrons, and the two across it 1.91 each on average; Cl2's p orbital along the axis of Vzz holds 1.97 electrons, and the two across it 1.90 each on average; Cl3's p orbital along the axis of Vzz holds 1.97 electrons, and the two across it 1.91 each on average. These counts move charge from anions to cations, so they compare only between sites with like neighbours, and to about 0.03 electron. In our tests an imbalance of under 0.2 electron followed the gradient poorly."]}, "run_times": {"this_property": ["r²SCAN+rVV10 single point with electric field gradients (13 atoms, 120 k-points): 9 s on 16 vCPUs (Intel Xeon).", "r²SCAN+rVV10 single point (13 atoms, 120 k-points): 7 s on 16 vCPUs (AMD EPYC).", "Together these used 4.3 vCPU-minutes."]}}